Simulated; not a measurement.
{"material": "amorphous Ti₀.₈Ga₀.₂O₁.₉ on InGaAs₂", "family": "amorphous insulators on silicon, germanium and other cubic channels", "design": {"channel": "InGaAs2", "host": "Ti", "guest": "Ga", "share": 0.2, "nitrogen": 0}, "what": "one periodic stack of amorphous Ti₀.₈Ga₀.₂O₁.₉ and InGaAs₂(001), with two interfaces", "formula": "Ga34In24Ti40As40O107", "method": "A stack is periodic, with two abrupt interfaces on InGaAs₂(001), and has no native oxide, interlayer, hydrogen or fixed charge. Both of the channel's faces end in Ga and In. The insulator has just enough extra anions to take the electrons of the faces' cut bonds. The channel is an unstrained, ordered cell of eight atoms, and not a random alloy. The insulator was melted and quenched between the faces by the learned potential PET-MAD, with every mass set to 25 u, under restraints that keep the channel whole, its back bonds free of anions, the anions apart and the film unpolarised. Then r²SCAN relaxed it for up to about eight steps at one k-point, with the channel's inner planes held, and lined up the two sides by the potentials at their atoms. The insulator's edges are medians over 6 cells of the glass alone, which PET-MAD quenched and r²SCAN relaxed. They are from PBE0 with 1/ε∞ of exact exchange, in one snapshot of PET-MAD's zero-point and 300 K vibrations. The channel's edges are HSE06's at r²SCAN's lattice, with the valence edge raised as spin–orbit coupling raises r²SCAN's. The code is our DFT code, but for the channel's lattice and spin–orbit shift and the glass's ε∞, which are VASP's.", "check_against_measurements": {"summary": "This method failed its check, against internal photoemission from one group on 12 channels and photoemission from seven groups on silicon. Between channels, a change in the insulator's conduction edge over the channel's valence edge was 0.68 eV off (root mean square), where 0.5 was allowed and predicting no change gives 0.70. A change of insulator was 0.69 eV off for electrons, against 0.64, and 0.87 for holes, against 0.92. Without silica, both were about twice as far off as predicting no change. Against internal photoemission, the conduction edges of insulators other than silica lay 0.5 eV too low on silicon, on average, and 0.5 eV too high on germanium. Barriers for holes were 0.7 eV too high on average, and Al₂O₃'s and HfO₂'s on silicon 0.9 to 2.3 eV too high. Nine of the alloy channels weren't compared, SiGe among them. The channel's gap, which the barrier for electrons subtracts, is unchecked, as are the density, the permittivity and the bonds.", "properties": {}}, "caveats": ["The potential feels no long-range field, and it sets where the ions near the interface end up, and so the interface's dipole. Melting eight pairs again in r²SCAN moved their mean barriers by up to 0.7 eV, and the standard errors leave that out.", "A stack has a gap if r²SCAN gives it over 0.3 eV at its one k-point. The others are averaged in, and the mean is unsound if they are the majority.", "By our own rule, a cell is partly crystallised if its cations' strongest Bragg peak is over half a perfect crystal's. Glassy ones have 0.15 to 0.4 of it, and some lie between.", "The hybrid's gaps of these glasses can miss those of real films by about 2 eV either way. Silica's is 9.9 eV against a measured 8.9 (Afanas'ev and Stesmans, 2000)."], "this_stack": {"electron_barrier_ev": 1.57, "hole_barrier_ev": 2.742, "r2scan_gap_at_one_k_point_ev": 1.431}, "mean_of_all_stacks": {"electron_barrier_ev": 1.596, "hole_barrier_ev": 2.717, "percent_with_a_gap": 100.0}, "partly_crystallised": false, "strongest_bragg_peak_of_the_cations": 0.234, "mean_atom_of_the_channel_faces": {"bonds_to_insulator_anions": 2.188, "bonds_to_insulator_cations": 0.25, "bonds_along_the_face": 0.0, "share_with_under_four_bonds": 0.0}, "largest_force_left_ev_angstrom": 0.106, "quench_ps": 14.1, "structure_from_learned_potential": {"lattice_angstrom": [[11.782, 0.0, 0.0], [0.0, 11.782, 0.0], [0.0, 0.0, 32.054]], "sites_fractional": [["Ga", 0.0407, 0.0259, 0.4566], ["In", 0.2538, 0.2718, 0.4629], ["Ga", 0.9851, 0.5041, 0.4526], ["In", 0.2929, 0.7879, 0.462], ["Ga", 0.4992, 0.0046, 0.4533], ["In", 0.7638, 0.2783, 0.4581], ["Ga", 0.4794, 0.484, 0.448], ["In", 0.7583, 0.7472, 0.4705], ["As", 0.1161, 0.383, 0.4134], ["As", 0.3792, 0.1359, 0.4134], ["As", 0.1301, 0.8778, 0.4144], ["As", 0.385, 0.637, 0.4116], ["As", 0.618, 0.3744, 0.4086], ["As", 0.8898, 0.1302, 0.4168], ["As", 0.6208, 0.8659, 0.4166], ["As", 0.8817, 0.6439, 0.4125], ["Ga", 0.0008, 0.2521, 0.3682], ["In", 0.2549, 0.0063, 0.3668], ["Ga", 0.0074, 0.7591, 0.3674], ["In", 0.251, 0.5053, 0.3671], ["Ga", 0.4992, 0.2468, 0.3665], ["In", 0.7519, 0.0005, 0.3705], ["Ga", 0.5066, 0.7528, 0.3668], ["In", 0.7536, 0.507, 0.3667], ["As", 0.1151, 0.125, 0.3216], ["As", 0.385, 0.375, 0.3216], ["As", 0.1151, 0.625, 0.3216], ["As", 0.385, 0.875, 0.3216], ["As", 0.6151, 0.125, 0.3216], ["As", 0.885, 0.375, 0.3216], ["As", 0.6151, 0.625, 0.3216], ["As", 0.885, 0.875, 0.3216], ["Ga", 0.0, 0.0, 0.2757], ["In", 0.25, 0.25, 0.2757], ["Ga", 0.0, 0.5, 0.2757], ["In", 0.25, 0.75, 0.2757], ["Ga", 0.5, 0.0, 0.2757], ["In", 0.75, 0.25, 0.2757], ["Ga", 0.5, 0.5, 0.2757], ["In", 0.75, 0.75, 0.2757], ["As", 0.1151, 0.375, 0.2297], ["As", 0.385, 0.125, 0.2297], ["As", 0.1151, 0.875, 0.2297], ["As", 0.385, 0.625, 0.2297], ["As", 0.6151, 0.375, 0.2297], ["As", 0.885, 0.125, 0.2297], ["As", 0.6151, 0.875, 0.2297], ["As", 0.885, 0.625, 0.2297], ["Ga", 0.0, 0.25, 0.1838], ["In", 0.25, 0.0, 0.1838], ["Ga", 0.0, 0.75, 0.1838], ["In", 0.25, 0.5, 0.1838], ["Ga", 0.5, 0.25, 0.1838], ["In", 0.75, 0.0, 0.1838], ["Ga", 0.5, 0.75, 0.1838], ["In", 0.75, 0.5, 0.1838], ["As", 0.1151, 0.125, 0.1378], ["As", 0.385, 0.375, 0.1378], ["As", 0.1151, 0.625, 0.1378], ["As", 0.385, 0.875, 0.1378], ["As", 0.6151, 0.125, 0.1378], ["As", 0.885, 0.375, 0.1378], ["As", 0.6151, 0.625, 0.1378], ["As", 0.885, 0.875, 0.1378], ["Ga", 0.0067, 0.995, 0.0922], ["In", 0.2513, 0.2519, 0.0883], ["Ga", 0.9996, 0.4971, 0.0924], ["In", 0.2511, 0.7463, 0.09], ["Ga", 0.4953, 0.0041, 0.0921], ["In", 0.7521, 0.2513, 0.0913], ["Ga", 0.4948, 0.4976, 0.0914], ["In", 0.7614, 0.7397, 0.0934], ["As", 0.108, 0.3773, 0.045], ["As", 0.3793, 0.1151, 0.04], ["As", 0.116, 0.8674, 0.0419], ["As", 0.3764, 0.6131, 0.0417], ["As", 0.6095, 0.374, 0.0456], ["As", 0.906, 0.1327, 0.0499], ["As", 0.6219, 0.8732, 0.0546], ["As", 0.8888, 0.6172, 0.0446], ["Ga", 0.0419, 0.2168, 0.9934], ["In", 0.2627, 0.9667, 0.9886], ["Ga", 0.996, 0.7455, 0.9932], ["In", 0.2065, 0.5163, 0.9924], ["Ga", 0.5198, 0.2282, 0.0004], ["In", 0.7614, 0.0034, 0.0152], ["Ga", 0.5055, 0.7498, 0.0103], ["In", 0.7221, 0.5232, 0.0016], ["O", 0.7795, 0.8633, 0.5152], ["O", 0.5517, 0.7888, 0.6725], ["O", 0.7023, 0.7263, 0.7983], ["O", 0.6361, 0.3379, 0.7493], ["O", 0.9742, 0.165, 0.8182], ["Ga", 0.1897, 0.4111, 0.5671], ["O", 0.8984, 0.9541, 0.5844], ["O", 0.011, 0.046, 0.8894], ["O", 0.2165, 0.247, 0.6785], ["O", 0.9065, 0.4372, 0.6628], ["O", 0.5969, 0.1121, 0.4766], ["O", 0.4272, 0.0529, 0.6807], ["O", 0.0335, 0.7863, 0.7858], ["Ti", 0.3874, 0.8144, 0.7773], ["O", 0.4088, 0.9231, 0.8413], ["O", 0.6001, 0.6425, 0.6028], ["Ti", 0.5245, 0.5013, 0.6268], ["O", 0.6233, 0.6722, 0.9795], ["O", 0.0084, 0.1955, 0.6528], ["O", 0.9938, 0.6346, 0.8845], ["O", 0.1107, 0.3183, 0.6048], ["O", 0.7538, 0.6126, 0.5225], ["Ti", 0.3904, 0.7225, 0.8629], ["O", 0.0519, 0.8424, 0.9421], ["Ti", 0.9808, 0.9864, 0.9379], ["O", 0.2771, 0.7686, 0.8175], ["O", 0.7836, 0.6708, 0.6589], ["O", 0.5843, 0.144, 0.7861], ["O", 0.5695, 0.4682, 0.569], ["Ti", 0.7131, 0.768, 0.9452], ["O", 0.2483, 0.3561, 0.7613], ["O", 0.1015, 0.6457, 0.9658], ["O", 0.5824, 0.9865, 0.5446], ["O", 0.4192, 0.5883, 0.6526], ["O", 0.3402, 0.4398, 0.5615], ["Ti", 0.472, 0.2155, 0.6428], ["Ga", 0.41, 0.7278, 0.6786], ["O", 0.9418, 0.2084, 0.5301], ["O", 0.0958, 0.2607, 0.8936], ["O", 0.3036, 0.1536, 0.9062], ["O", 0.0469, 0.0036, 0.7136], ["O", 0.6935, 0.868, 0.6052], ["Ti", 0.175, 0.1768, 0.6325], ["Ti", 0.5025, 0.0938, 0.7291], ["Ti", 0.3419, 0.9812, 0.6363], ["O", 0.4718, 0.7033, 0.8109], ["O", 0.1199, 0.0844, 0.5749], ["Ga", 0.161, 0.8714, 0.8106], ["O", 0.6377, 0.906, 0.9447], ["O", 0.0668, 0.0632, 0.9749], ["O", 0.4773, 0.2786, 0.9484], ["O", 0.3089, 0.94, 0.922], ["O", 0.3085, 0.513, 0.8146], ["O", 0.1727, 0.3148, 0.5218], ["O", 0.347, 0.3436, 0.876], ["O", 0.7045, 0.2834, 0.5201], ["O", 0.4776, 0.2362, 0.5388], ["O", 0.2362, 0.9079, 0.7573], ["O", 0.5223, 0.0655, 0.9104], ["Ti", 0.9472, 0.1133, 0.6964], ["Ti", 0.0873, 0.1476, 0.8541], ["O", 0.718, 0.7247, 0.8925], ["O", 0.1897, 0.2532, 0.9745], ["Ti", 0.5267, 0.017, 0.8174], ["O", 0.3355, 0.1519, 0.6179], ["O", 0.3774, 0.7294, 0.7344], ["O", 0.7771, 0.3042, 0.8095], ["O", 0.4499, 0.3334, 0.696], ["O", 0.2526, 0.6653, 0.8938], ["Ti", 0.8284, 0.3261, 0.9254], ["Ga", 0.0952, 0.1815, 0.5305], ["O", 0.1426, 0.1305, 0.478], ["Ti", 0.914, 0.2783, 0.7878], ["O", 0.4905, 0.9535, 0.7639], ["O", 0.9954, 0.5845, 0.5057], ["O", 0.143, 0.5764, 0.757], ["O", 0.5346, 0.7428, 0.531], ["O", 0.4031, 0.9131, 0.4889], ["O", 0.9143, 0.2224, 0.7355], ["O", 0.5787, 0.2727, 0.8629], ["O", 0.1285, 0.55, 0.5754], ["O", 0.4608, 0.3589, 0.8022], ["Ti", 0.6601, 0.7503, 0.6376], ["O", 0.8993, 0.3984, 0.8797], ["Ti", 0.0347, 0.9466, 0.5613], ["Ti", 0.74, 0.5844, 0.7928], ["Ga", 0.7124, 0.1482, 0.6498], ["O", 0.8909, 0.5979, 0.8169], ["O", 0.2286, 0.6877, 0.5078], ["Ga", 0.3152, 0.2893, 0.7173], ["O", 0.4131, 0.1334, 0.839], ["O", 0.0097, 0.9628, 0.5073], ["O", 0.0897, 0.8115, 0.8617], ["Ti", 0.1725, 0.4612, 0.7913], ["Ti", 0.3154, 0.0222, 0.8727], ["O", 0.8493, 0.7746, 0.9708], ["O", 0.9312, 0.2821, 0.9617], ["O", 0.6298, 0.499, 0.8178], ["O", 0.1372, 0.4838, 0.8523], ["Ti", 0.9488, 0.3372, 0.6255], ["O", 0.6031, 0.1649, 0.694], ["Ti", 0.4639, 0.228, 0.8959], ["O", 0.3833, 0.9141, 0.5884], ["O", 0.7489, 0.1043, 0.5572], ["O", 0.6432, 0.9508, 0.8416], ["O", 0.7436, 0.1964, 0.9105], ["Ti", 0.1732, 0.9149, 0.7035], ["O", 0.4861, 0.5348, 0.7504], ["O", 0.2024, 0.2289, 0.8226], ["Ti", 0.8186, 0.2462, 0.5568], ["O", 0.8884, 0.4044, 0.5718], ["O", 0.6359, 0.4754, 0.6667], ["Ti", 0.6782, 0.0762, 0.933], ["Ti", 0.4728, 0.5299, 0.8062], ["Ti", 0.5984, 0.1407, 0.5321], ["O", 0.3749, 0.1728, 0.7528], ["O", 0.187, 0.0106, 0.8404], ["Ti", 0.6202, 0.2937, 0.8063], ["Ga", 0.4681, 0.8812, 0.5422], ["Ti", 0.8152, 0.5517, 0.6897], ["O", 0.6408, 0.1262, 0.9853], ["O", 0.4702, 0.3511, 0.6202], ["Ti", 0.6029, 0.6104, 0.5419], ["O", 0.8168, 0.0612, 0.6756], ["O", 0.1056, 0.778, 0.699], ["Ga", 0.7106, 0.8135, 0.8458], ["Ga", 0.4758, 0.9118, 0.932], ["O", 0.7482, 0.4361, 0.9478], ["O", 0.5366, 0.5232, 0.4993], ["O", 0.3108, 0.8521, 0.669], ["O", 0.5899, 0.1536, 0.6139], ["Ti", 0.9792, 0.4923, 0.8508], ["O", 0.8136, 0.2488, 0.6184], ["O", 0.4805, 0.783, 0.8997], ["Ti", 0.4585, 0.391, 0.5344], ["O", 0.9286, 0.6169, 0.7204], ["O", 0.8637, 0.8516, 0.8467], ["O", 0.1901, 0.0177, 0.6518], ["Ti", 0.7537, 0.9423, 0.5608], ["O", 0.4221, 0.8622, 0.9837], ["Ti", 0.9599, 0.7456, 0.8384], ["Ti", 0.2939, 0.4959, 0.8773], ["Ti", 0.0498, 0.6889, 0.7395], ["O", 0.2399, 0.4519, 0.9319], ["Ti", 0.2233, 0.287, 0.9224], ["Ti", 0.5643, 0.4332, 0.7183], ["Ti", 0.3437, 0.2494, 0.806], ["Ga", 0.8692, 0.5027, 0.5276], ["O", 0.8685, 0.4192, 0.4776], ["O", 0.4338, 0.5668, 0.8711], ["O", 0.7252, 0.5405, 0.7375], ["O", 0.8265, 0.0111, 0.9508], ["O", 0.0076, 0.4063, 0.7977], ["O", 0.3907, 0.3804, 0.4776], ["Ti", 0.1106, 0.7156, 0.9101], ["O", 0.0808, 0.7977, 0.5662], ["Ti", 0.1095, 0.6637, 0.5399]]}, "structure_after_r2scan": {"lattice_angstrom": [[11.782, 0.0, 0.0], [0.0, 11.782, 0.0], [0.0, 0.0, 32.054]], "sites_fractional": [["Ga", 0.0337, 0.0194, 0.4555], ["In", 0.2438, 0.267, 0.4622], ["Ga", 0.9775, 0.5017, 0.4533], ["In", 0.2869, 0.781, 0.4624], ["Ga", 0.4935, 0.9984, 0.4531], ["In", 0.7609, 0.2729, 0.4594], ["Ga", 0.4765, 0.4784, 0.4486], ["In", 0.7477, 0.7412, 0.4739], ["As", 0.1093, 0.3822, 0.4133], ["As", 0.3759, 0.1331, 0.4139], ["As", 0.1266, 0.8724, 0.4144], ["As", 0.3843, 0.6336, 0.4124], ["As", 0.6159, 0.37, 0.4095], ["As", 0.886, 0.1282, 0.4166], ["As", 0.6175, 0.861, 0.4174], ["As", 0.8757, 0.6443, 0.4142], ["Ga", 0.998, 0.2501, 0.3679], ["In", 0.252, 0.0029, 0.3671], ["Ga", 0.0038, 0.7553, 0.3674], ["In", 0.2488, 0.503, 0.3677], ["Ga", 0.497, 0.2447, 0.3667], ["In", 0.7485, 0.9972, 0.3708], ["Ga", 0.5042, 0.7509, 0.3668], ["In", 0.7511, 0.5045, 0.3676], ["As", 0.1151, 0.125, 0.3216], ["As", 0.385, 0.375, 0.3216], ["As", 0.1151, 0.625, 0.3216], ["As", 0.385, 0.875, 0.3216], ["As", 0.6151, 0.125, 0.3216], ["As", 0.885, 0.375, 0.3216], ["As", 0.6151, 0.625, 0.3216], ["As", 0.885, 0.875, 0.3216], ["Ga", 0.0, 0.0, 0.2757], ["In", 0.25, 0.25, 0.2757], ["Ga", 0.0, 0.5, 0.2757], ["In", 0.25, 0.75, 0.2757], ["Ga", 0.5, 0.0, 0.2757], ["In", 0.75, 0.25, 0.2757], ["Ga", 0.5, 0.5, 0.2757], ["In", 0.75, 0.75, 0.2757], ["As", 0.1151, 0.375, 0.2297], ["As", 0.385, 0.125, 0.2297], ["As", 0.1151, 0.875, 0.2297], ["As", 0.385, 0.625, 0.2297], ["As", 0.6151, 0.375, 0.2297], ["As", 0.885, 0.125, 0.2297], ["As", 0.6151, 0.875, 0.2297], ["As", 0.885, 0.625, 0.2297], ["Ga", 0.0, 0.25, 0.1838], ["In", 0.25, 0.0, 0.1838], ["Ga", 0.0, 0.75, 0.1838], ["In", 0.25, 0.5, 0.1838], ["Ga", 0.5, 0.25, 0.1838], ["In", 0.75, 0.0, 0.1838], ["Ga", 0.5, 0.75, 0.1838], ["In", 0.75, 0.5, 0.1838], ["As", 0.1151, 0.125, 0.1378], ["As", 0.385, 0.375, 0.1378], ["As", 0.1151, 0.625, 0.1378], ["As", 0.385, 0.875, 0.1378], ["As", 0.6151, 0.125, 0.1378], ["As", 0.885, 0.375, 0.1378], ["As", 0.6151, 0.625, 0.1378], ["As", 0.885, 0.875, 0.1378], ["Ga", 0.0073, 0.9946, 0.0921], ["In", 0.2515, 0.2516, 0.0882], ["Ga", 0.0001, 0.4975, 0.0922], ["In", 0.2505, 0.7463, 0.0899], ["Ga", 0.4965, 0.003, 0.092], ["In", 0.7521, 0.2515, 0.0916], ["Ga", 0.4953, 0.4972, 0.0915], ["In", 0.7621, 0.739, 0.0934], ["As", 0.1083, 0.3779, 0.0447], ["As", 0.3798, 0.1132, 0.0403], ["As", 0.1133, 0.8661, 0.0415], ["As", 0.3763, 0.6116, 0.0418], ["As", 0.6098, 0.3729, 0.0458], ["As", 0.9054, 0.1328, 0.0501], ["As", 0.6228, 0.8718, 0.0544], ["As", 0.8884, 0.6161, 0.044], ["Ga", 0.0385, 0.2164, 0.9941], ["In", 0.265, 0.9627, 0.9904], ["Ga", 0.9922, 0.7437, 0.9916], ["In", 0.2086, 0.5176, 0.9919], ["Ga", 0.5223, 0.2248, 0.0012], ["In", 0.7632, 0.0004, 0.0152], ["Ga", 0.5069, 0.7479, 0.0109], ["In", 0.7207, 0.5222, 0.0018], ["O", 0.7632, 0.8606, 0.5182], ["O", 0.5519, 0.7725, 0.6767], ["O", 0.6993, 0.7211, 0.7965], ["O", 0.649, 0.3377, 0.7467], ["O", 0.9801, 0.163, 0.8162], ["Ga", 0.1773, 0.4067, 0.5656], ["O", 0.8875, 0.9541, 0.5839], ["O", 0.0147, 0.0548, 0.8891], ["O", 0.2443, 0.2268, 0.6696], ["O", 0.9156, 0.4312, 0.6652], ["O", 0.5918, 0.1039, 0.4777], ["O", 0.4218, 0.061, 0.6766], ["O", 0.0323, 0.7974, 0.7866], ["Ti", 0.382, 0.8144, 0.7761], ["O", 0.4075, 0.9221, 0.8428], ["O", 0.589, 0.6333, 0.6053], ["Ti", 0.493, 0.4965, 0.6288], ["O", 0.6209, 0.6683, 0.9792], ["O", 0.0149, 0.1907, 0.6547], ["O", 0.9977, 0.6366, 0.884], ["O", 0.1035, 0.3088, 0.6029], ["O", 0.7454, 0.6026, 0.5261], ["Ti", 0.3878, 0.7215, 0.8621], ["O", 0.0478, 0.8433, 0.9427], ["Ti", 0.9824, 0.9889, 0.9373], ["O", 0.2745, 0.771, 0.8184], ["O", 0.7802, 0.6537, 0.6592], ["O", 0.5733, 0.1472, 0.7868], ["O", 0.5492, 0.4566, 0.5727], ["Ti", 0.7091, 0.7603, 0.9429], ["O", 0.2212, 0.3761, 0.7439], ["O", 0.1032, 0.6464, 0.9651], ["O", 0.5696, 0.9836, 0.5484], ["O", 0.3927, 0.5963, 0.6499], ["O", 0.3272, 0.4339, 0.5589], ["Ti", 0.4306, 0.2137, 0.6413], ["Ga", 0.404, 0.726, 0.6798], ["O", 0.9251, 0.1957, 0.5306], ["O", 0.1033, 0.2641, 0.8926], ["O", 0.3063, 0.1524, 0.9081], ["O", 0.0497, 0.0008, 0.7142], ["O", 0.6862, 0.8571, 0.608], ["Ti", 0.1676, 0.1612, 0.6267], ["Ti", 0.4984, 0.0993, 0.7272], ["Ti", 0.3386, 0.975, 0.6334], ["O", 0.4666, 0.7006, 0.8091], ["O", 0.1066, 0.0801, 0.5733], ["Ga", 0.1607, 0.8781, 0.8119], ["O", 0.64, 0.9022, 0.9433], ["O", 0.0641, 0.0625, 0.9754], ["O", 0.4804, 0.2768, 0.9493], ["O", 0.3073, 0.9382, 0.9233], ["O", 0.3107, 0.4871, 0.8129], ["O", 0.1557, 0.3123, 0.5201], ["O", 0.3524, 0.3385, 0.8757], ["O", 0.6967, 0.2764, 0.5211], ["O", 0.4706, 0.2314, 0.5416], ["O", 0.2368, 0.9101, 0.7587], ["O", 0.5226, 0.0638, 0.912], ["Ti", 0.9466, 0.1058, 0.6963], ["Ti", 0.0907, 0.152, 0.8534], ["O", 0.7101, 0.7163, 0.8899], ["O", 0.1868, 0.2514, 0.9752], ["Ti", 0.5221, 0.0147, 0.8157], ["O", 0.3241, 0.1306, 0.6072], ["O", 0.3648, 0.7235, 0.7351], ["O", 0.7774, 0.2958, 0.8108], ["O", 0.4533, 0.2682, 0.7037], ["O", 0.2511, 0.6627, 0.8928], ["Ti", 0.8267, 0.3252, 0.9247], ["Ga", 0.0799, 0.1778, 0.5287], ["O", 0.1342, 0.1242, 0.4778], ["Ti", 0.9117, 0.2737, 0.7868], ["O", 0.481, 0.9532, 0.7636], ["O", 0.9873, 0.5802, 0.5069], ["O", 0.1372, 0.5814, 0.769], ["O", 0.5321, 0.7329, 0.5317], ["O", 0.3992, 0.9054, 0.489], ["O", 0.9094, 0.2165, 0.7346], ["O", 0.5743, 0.277, 0.8606], ["O", 0.1185, 0.5453, 0.5765], ["O", 0.4627, 0.3525, 0.7918], ["Ti", 0.6559, 0.7354, 0.6399], ["O", 0.9005, 0.4009, 0.8803], ["Ti", 0.0215, 0.9407, 0.56], ["Ti", 0.7408, 0.5798, 0.7937], ["Ga", 0.7072, 0.1453, 0.6536], ["O", 0.8903, 0.601, 0.8183], ["O", 0.2194, 0.6829, 0.5085], ["Ga", 0.2957, 0.2618, 0.7203], ["O", 0.413, 0.1303, 0.8423], ["O", 0.9976, 0.9552, 0.5059], ["O", 0.0893, 0.818, 0.8627], ["Ti", 0.169, 0.441, 0.7902], ["Ti", 0.3168, 0.02, 0.8747], ["O", 0.8455, 0.7649, 0.9677], ["O", 0.9306, 0.2796, 0.9602], ["O", 0.6242, 0.4913, 0.8154], ["O", 0.1374, 0.4796, 0.8532], ["Ti", 0.9481, 0.3293, 0.6269], ["O", 0.6289, 0.1173, 0.7048], ["Ti", 0.4669, 0.2269, 0.8969], ["O", 0.3768, 0.8941, 0.5885], ["O", 0.7279, 0.1042, 0.5656], ["O", 0.6391, 0.9461, 0.8389], ["O", 0.7399, 0.1955, 0.9104], ["Ti", 0.1781, 0.9145, 0.7039], ["O", 0.4865, 0.533, 0.7474], ["O", 0.2005, 0.2631, 0.817], ["Ti", 0.808, 0.2417, 0.5595], ["O", 0.882, 0.3959, 0.5731], ["O", 0.5917, 0.4591, 0.6707], ["Ti", 0.6792, 0.0733, 0.9335], ["Ti", 0.4689, 0.529, 0.8027], ["Ti", 0.5897, 0.1362, 0.5324], ["O", 0.3472, 0.162, 0.7605], ["O", 0.1903, 0.0206, 0.8397], ["Ti", 0.6207, 0.2945, 0.8052], ["Ga", 0.4635, 0.8709, 0.5418], ["Ti", 0.8389, 0.5521, 0.693], ["O", 0.6426, 0.1226, 0.9859], ["O", 0.4124, 0.3607, 0.6303], ["Ti", 0.5941, 0.5986, 0.5452], ["O", 0.8232, 0.0544, 0.6711], ["O", 0.1233, 0.774, 0.7004], ["Ga", 0.7067, 0.8088, 0.8441], ["Ga", 0.4772, 0.9088, 0.9325], ["O", 0.7469, 0.4331, 0.9481], ["O", 0.5316, 0.5116, 0.5011], ["O", 0.3166, 0.8581, 0.6721], ["O", 0.5754, 0.1822, 0.6265], ["Ti", 0.9814, 0.4923, 0.8504], ["O", 0.8126, 0.2448, 0.6219], ["O", 0.4762, 0.7791, 0.9004], ["Ti", 0.4475, 0.3852, 0.5331], ["O", 0.9467, 0.6311, 0.7192], ["O", 0.8596, 0.8485, 0.8481], ["O", 0.1842, 0.0075, 0.6489], ["Ti", 0.7393, 0.9383, 0.5643], ["O", 0.4244, 0.8615, 0.9845], ["Ti", 0.9606, 0.7477, 0.8383], ["Ti", 0.2927, 0.4915, 0.8759], ["Ti", 0.0649, 0.6942, 0.7434], ["O", 0.2483, 0.4488, 0.9323], ["Ti", 0.2274, 0.2854, 0.924], ["Ti", 0.5399, 0.4029, 0.7208], ["Ti", 0.3496, 0.2482, 0.8101], ["Ga", 0.8634, 0.4954, 0.5289], ["O", 0.8639, 0.4135, 0.4787], ["O", 0.4295, 0.5653, 0.8682], ["O", 0.7534, 0.5348, 0.7398], ["O", 0.8286, 0.0101, 0.9512], ["O", 0.0011, 0.4027, 0.7979], ["O", 0.3842, 0.3732, 0.4763], ["Ti", 0.1118, 0.7173, 0.91], ["O", 0.0669, 0.7929, 0.5667], ["Ti", 0.1007, 0.6592, 0.5407]]}, "definitions": "The barrier for holes is the channel's valence edge less the insulator's, and that for electrons is the insulator's conduction edge less the channel's. By our own rule, the glass's valence edge passes over one filled level for every 20 anions, which in oxides usually puts it 0.2 to 0.7 eV under the highest, and with nitrogen can put it further. Its conduction edge passes over up to as many empty levels that are spread over fewer than ten atoms.", "run_times": ["r²SCAN and HSE06 on the channel's crystal in our DFT code (8 atoms): 279 s on 16 vCPUs (AMD EPYC).", "melt, quench and vibrations of the glass with PET-MAD, 6 runs (116 atoms): 2,723 to 2,980 s each on 4 vCPUs (AMD EPYC).", "r²SCAN relaxation of the glass in our DFT code, 6 runs (116 atoms): 163 to 1,344 s each on 16 vCPUs (AMD EPYC).", "levels of the glass in our DFT code, once with HSE06 and twice with dielectric-dependent PBE0, 6 runs (116 atoms): 419 to 991 s each on 16 vCPUs (AMD EPYC, Intel Xeon).", "melt and quench of the insulator on the channel with PET-MAD, 10 runs (245 atoms): 1,042 to 2,178 s each on 16 vCPUs (AMD EPYC).", "r²SCAN relaxation of the stack in our DFT code, 10 runs (245 atoms): 203 to 602 s each on 16 vCPUs (AMD EPYC, Intel Xeon)."]}